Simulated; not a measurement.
{"formula": "La2Ni3Ru", "space_group": "R-3m", "property": "relaxed structure and formation energy", "method": {"name": "r²SCAN", "program": "dft", "known_error": "On alloys and other crystals with few anions or none in our tests, it missed measured formation enthalpies by 0.05 eV per atom and volumes by 1.5% on average. Its competing phases and elements may have used any of our builds. Put on one zero, their energies agreed within 0.13 meV per atom in nine of ten, but about one magnetic run in fifty ended in another state."}, "notes": ["A learned potential took the relaxation's first steps, and DFT finished it. No distortion of lower symmetry was looked for, except any that an order of spins or orbitals brings, so the crystal may be unstable against one.", "The hull is built from a list of measured and predicted phases of these elements, in the same method. Most of those were relaxed by a learned potential and then loosely by DFT, which in a few left the potential's cell as it was.", "In our tests the cohesive energies of 22 transition metals missed by 0.4 eV per atom on average, and a compound carries its elements' errors in proportion.", "The states at the Fermi level are averaged over about 0.1 eV.", "The formation energy is relative to double hcp La, ferromagnetic fcc Ni and hcp Ru.", "Our list of phases has no other structure of this formula, so none was compared."], "values": {"formation_energy_eV_per_atom": -0.252, "energy_above_hull_meV_per_atom": 11, "cohesive_energy_eV_per_atom": 4.94, "band_gap_eV": 0.0, "states_at_fermi_level_per_eV_per_atom": 0.63, "unenhanced_sommerfeld_coefficient_mJ_per_K2_per_mol_of_atoms": 1.49, "density_g_per_cm3": 9.16, "volume_Å3_per_atom": 16.76, "magnetic_order": "none", "dimensions_of_bonding": 3, "is_polar": false, "nearest_neighbours_Å": {"Ni–Ni": 2.57, "Ni–Ru": 2.65, "La–Ru": 3.02}, "neighbours": {"La": "3 Ru at 3.02 Å, 9 Ni (6 at 3.05 and 3 at 3.13 Å) and 4 La (3 at 3.17 and 1 at 3.28 Å)", "Ni": "4 Ni at 2.57 Å, 2 Ru at 2.65 Å and 6 La (4 at 3.05 and 2 at 3.13 Å) [icosahedron]", "Ru": "6 Ni at 2.65 Å and 6 La at 3.02 Å [icosahedron]"}, "lowest_mixture_of_other_formulas": [{"formula": "La7Ni16", "space_group": "I-42m", "share_of_atoms": 0.5, "formation_energy_eV_per_atom": -0.278, "structure_is_from": "the Materials Project"}, {"formula": "LaNiRu", "space_group": "Imma", "share_of_atoms": 0.457, "formation_energy_eV_per_atom": -0.239, "structure_is_by_analogy": true}, {"formula": "La2Ru", "space_group": "Pnma", "share_of_atoms": 0.043, "formation_energy_eV_per_atom": -0.319, "structure_is_from": "OQMD"}], "energy_above_that_mixture_meV_per_atom": 11}, "structure": {"cell": {"a": 5.142, "c": 13.176}, "sites": [["La", "6c", 0, 0, 0.3755], ["Ni", "9d", 0.5, 0, 0.5], ["Ru", "3a", 0, 0, 0]], "relaxed_in": "r²SCAN", "before_relaxation": {"source": "a guess, made by putting other elements into another crystal's structure, and relaxing or resizing it with learned potentials", "space_group": "R-3m", "cell": {"a": 5.137, "c": 13.179}, "sites": [["La", "6c", 0, 0, 0.375], ["Ni", "9d", 0.5, 0, 0.5], ["Ru", "3a", 0, 0, 0]]}}, "notes_on_the_results": {"notes": ["The relaxed crystal is itself among the listed phases, one built by analogy with a form of Ce₂Ni₃Ru.", "No lower state came from starting with parallel or opposed spins."]}, "run_times": {"relaxation_and_ground_state": ["The learned potential PET-OMat, first guess at the structure, which DFT may not use (6 atoms): 10 s on 4 vCPUs (AMD EPYC).", "r²SCAN single point, 10 runs: from 7 s (6 atoms, 7×7×7 k-mesh, light settings) to 26 s (12 atoms, 200 k-points, spin-polarised, light settings) on 4 vCPUs (AMD EPYC), summing to 2.0 min.", "r²SCAN single point, 3 runs (12 atoms, spin-polarised, light settings): from 17 s (200 k-points) to 23 s (216 k-points) on 16 vCPUs (AMD EPYC), summing to 60 s.", "r²SCAN relaxation (6 atoms, 432 k-points, 5 steps): 15 s on 4 vCPUs (AMD EPYC).", "r²SCAN single point with band energies (6 atoms, 448 k-points, bands at 247 k-points): 22 s on 4 vCPUs (AMD EPYC).", "Together these used 27 vCPU-minutes."]}}